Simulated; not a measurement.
{"what": "the F 1s, Hf 4f and O 1s XPS lines at a defect", "defect": "a vacancy of O", "passivant": "2 F", "place": "1.2 Å into the amorphous HfO₂ from interface 1, amorphous HfO₂ under amorphous SiO₂", "stack": "amorphous HfO₂ on amorphous SiO₂", "model": "The clean cell has 225 atoms and is 11.0 × 11.0 Å in the plane. It repeats 12 Å of amorphous HfO₂ and 12 Å of amorphous SiO₂, with no vacuum. The periodic stack has 12 Å of amorphous HfO₂ and 12 Å of amorphous SiO₂, with two abrupt interfaces and no hydrogen. Both glasses were melted and quenched together, with walls to keep their cations from mixing, on the learned potential NEP89, and then annealed on the learned potential PET-MAD, while a restraint kept the layers from polarising along the normal. This one was chosen from 12 that r²SCAN relaxed, by their energies, gaps, built-in fields and odd coordinations. r²SCAN aged it by keeping whichever of 441 local disturbances lowered it, and relaxed its atoms and its period at a fixed area. It is one model of many possible local structures.", "method": "XPS binding energies by ΔSCF in VASP 6.6.1, with plane waves to 420 eV and PAW potentials, in the screened hybrid HSE06, the meta-GGA r²SCAN and the GGA PBEsol, each self-consistent. A binding energy is the total energy with one core electron taken from one atom, less the ground state's, with the atoms held. The valence electrons relax about the hole. The hole is spherical and has no spin, and the other core electrons are frozen, so there are no multiplets, spin–orbit splittings, satellites or widths. The structures were relaxed beforehand in our DFT code's HSE06. The runs have the one k-point (¼, ¼, ¼). The electron leaves the cell, and the hole's periodic images are removed by this study's own solution of Komsa and Pasquarello's model, with the layers' calculated optical permittivities. That leaves a lone hole at its nearest interface, with the thick layer on each side going on for ever, and with any layer of under 8.5 Å between them as it is. No layer has free carriers. The defect has the lowest form that a search found near its site, from starts that were built by rule or proposed by learned potentials. It's named as it was built, and its bonds show what it became. Only a few of the added and near atoms have a hole. Most near ones were picked for a bond to an added atom or for the largest change of their potential in our DFT code, so they aren't typical. Each charge has the spin that a search for lower electronic states found in our DFT code, and keeps it with the hole. Of the charges that stayed at the defect, those given are up to three that HSE06 has lowest as the Fermi level crosses the gap of amorphous HfO₂, with the one at its top, and the neutral one of a bare O vacancy. None under −4 was tried, and those over +4 only for some impurities and added protons. The defect's own images are removed by that model too, with static permittivities, and its cell is lined up with the clean stack at the far atoms. The PAW files are F, Hf_sv_GW, O and Si_GW. VASP's warning from BRMIX comes once, as a charged cell's run starts from neutral atoms' densities, and is harmless there. Where mixing didn't settle, a run went on by direct minimisation, and any error from FEXCP is that first try's.", "known_errors": "Against measurements, this study's HSE06 values (r²SCAN's at metals) were off on average by 0.32 eV (28.4%) in 55 shifts of atoms at interfaces or defects (with the right sign in 50 of the 51 of 0.3 eV or more), 0.33 eV (12.1%) in 16 shifts between layers (with the right sign in 16 of the 16 of 0.3 eV or more) and 0.42 eV (42% of a typical shift of 1 eV) in 38 lines counted from another element's or from a metal's Fermi level. Our marks are 25% with nine right signs in ten for each of the first two groups, and 0.5 eV for the third. By those, the first misses. Without GeO₂'s values, whose miss led us to change Ge's PAW file, the first group was 0.29 eV (26.6%) off, and the first misses. 49 more measured values have no calculated one. A measured peak's assignment to a bonding is itself often inferred, and some were measured on another shell, as Ga's and Ge's 3d. Of the shifts in the first two groups, O's 12 were 0.50 eV (32.1%) off. As a test of the frozen core, HSE06's shifts between gas molecules were set against all-electron ΔSCF in PySCF: F 1s was, on average over 9 shifts, 0.05 eV (3%) off, mostly too large; Hf 4f was, on average over 3 shifts, 0.29 eV (21%) too large; O 1s was, on average over 15 shifts, 0.02 eV (1%) off. In r²SCAN, a cell of twice the area moved six shifts in three clean stacks by up to 0.04 eV (4% of a shift of 1 eV), and a 4 × 4 mesh of k-points by up to 0.01. A shift between two layers includes this model's interface dipole. Its error can only be judged from the band offsets, which have the functional's own error too. In our DFT code's HSE06 its barrier for holes from amorphous HfO₂ into amorphous SiO₂, as a mean over its interfaces, is 0.37 eV (36%) under the median of 2 laboratories' measurements. Over this study's defects the size checks average 0.02, 0.03 and 0.07 eV at charges 0, ±1 and ±2 (about 9, 3 and 6% of the initial-state changes), though far-reaching forms have none. At ±3 and ±4, where few have one, the correction for the defect's images averages 0.4 eV (25%). No higher charge has one, so those are the least sure. ", "notes": ["With the defect in charge 0, 10 bonds beyond the defect's own atoms have formed or broken, so the changes include a rearrangement of the stack."], "conventions": "A shift is positive where the binding energy is higher, and counts from a layer's mean line in the clean stack: Hf 4f and O 1s from that of the amorphous HfO₂. A mean line is that of the layer's regular inner atoms, with their mean initial state and the mean screening of up to three of them. A shift's initial-state part is that of the core's Kohn–Sham level in the ground state, and its final-state part is the rest, which comes from how the hole is screened. Each binding energy is calculated as a difference from the same line in a gas, and put on an absolute scale by the measured F 1s at 694.23 eV in HF (as given in Huang, J. Chem. Theory Comput., 20, 7990, 2024) and O 1s at 539.9 eV in H₂O (as given in Huang, J. Chem. Theory Comput., 20, 7990, 2024). A shift uses no measured value. The valence edge of amorphous HfO₂ is its bulk's, at the layer's middle in the clean stack, in each functional's own bands, and a crystal's includes spin–orbit coupling. Its distance from this cell's last filled level is our DFT code's, with r²SCAN's for PBEsol. A measurement from the Fermi level is higher by that level's height over the edge. An IAO charge is an atom's charge in our DFT code's intrinsic atomic orbitals, in HSE06, without the hole. Atoms keep their numbers in the clean stack. A depth counts from the plane that divides two layers, which an interface's own atoms can lie on either side of. Interface 1 is amorphous HfO₂ under amorphous SiO₂. Interface 2 is amorphous HfO₂ over amorphous SiO₂. Added atoms follow the last. A change is an atom's binding energy with the defect, less its own in the clean stack. Places in Å count from the defect's centre, with z across the layers.", "mean_lines_of_the_clean_stack": [{"line": "Hf 4f", "layer": "amorphous HfO₂", "inner_atoms": 22, "of_which_a_hole_counts_in_the_mean": 3, "shift_eV": "the zero", "Hf 4f binding energy from the valence edge of amorphous HfO₂, less that of gaseous HfF₄ from the vacuum, eV": {"HSE06": -11.5, "r²SCAN": -10.71, "PBEsol": -10.43}, "standard_deviation_of_their_initial_state_shifts_in_PBEsol_eV": 0.26, "slope_of_the_layer's_initial_state_shifts_along_z_in_PBEsol_eV_per_nm": -0.24, "part of the line that is screening by the other layers, in the continuum model, eV": 0.05}, {"line": "O 1s", "layer": "amorphous HfO₂", "inner_atoms": 38, "of_which_a_hole_counts_in_the_mean": 3, "shift_eV": "the zero", "O 1s binding energy from the valence edge of amorphous HfO₂, eV": {"HSE06": 527.54, "r²SCAN": 528.27, "PBEsol": 528.68}, "standard_deviation_of_their_initial_state_shifts_in_PBEsol_eV": 0.28, "slope_of_the_layer's_initial_state_shifts_along_z_in_PBEsol_eV_per_nm": -0.24, "part of the line that is screening by the other layers, in the continuum model, eV": 0.06}, {"line": "O 1s", "layer": "amorphous SiO₂", "inner_atoms": 34, "of_which_a_hole_counts_in_the_mean": 3, "shift_eV": {"HSE06": 1.75, "r²SCAN": 1.81, "PBEsol": 1.71}, "O 1s binding energy from the valence edge of amorphous HfO₂, eV": {"HSE06": 529.28, "r²SCAN": 530.08, "PBEsol": 530.39}, "standard_deviation_of_their_initial_state_shifts_in_PBEsol_eV": 0.18, "slope_of_the_layer's_initial_state_shifts_along_z_in_PBEsol_eV_per_nm": -0.17, "part of the line that is screening by the other layers, in the continuum model, eV": -0.1}], "the_same_atoms_in_the_clean_stack": [{"atom": "Hf24", "place": "0.8 Å into the amorphous HfO₂ from interface 1", "bonds_angstrom": {"O72": 1.958, "O222": 2.018, "O162": 2.071, "O191": 2.108, "O80": 2.11, "O195": 2.292}, "iao_charge": 1.61, "Hf 4f shift, eV": {"HSE06": -0.02, "r²SCAN": -0.01, "PBEsol": -0.01}, "parts_of_PBEsol's_shift_eV": {"initial_state": -0.21, "final_state": 0.2}}, {"atom": "O209", "place": "0.3 Å into the amorphous SiO₂ from interface 1", "bonds_angstrom": {"Si148": 1.601, "Hf19": 1.944}, "bond_angles_degrees": [137], "iao_charge": -0.85, "O 1s shift, eV": {"HSE06": 0.22, "r²SCAN": 0.26, "PBEsol": 0.19}, "parts_of_PBEsol's_shift_eV": {"initial_state": -0.61, "final_state": 0.8}}], "with_the_defect": [{"charge": "0", "net_spin_moment_mu_B": 0, "Fermi levels at which our DFT code's HSE06 has it lowest of the charges that stayed at the defect, in eV over the valence edge of amorphous HfO₂ where that layer comes nearest, in a gap of 5.55 eV": [0.0, 5.55], "place": "0.8 Å into the amorphous HfO₂ from interface 1", "new_bonds_angstrom": {"Hf8–O71": 2.49, "Hf9–O100": 2.42, "Hf14–O50": 2.27, "Hf19–O76": 2.49, "Hf20–F226": 2.02, "Hf24–F226": 2.11, "Hf24–F227": 2.24, "Hf39–O105": 2.29, "Hf40–O209": 2.15, "Hf40–F227": 2.07, "O44–Si136": 1.93}, "broken_bonds_angstrom": {"Hf9–O204": 3.09, "Hf11–O69": 3.15, "Hf20–O50": 3.57, "Hf24–O195": 3.07, "Hf28–O89": 3.19, "Hf35–O43": 3.06}, "atoms_with_a_hole": [{"atom": "F227", "which": "added", "place": "0.3 Å into the amorphous SiO₂ from interface 1", "bonds_angstrom": {"Hf40": 2.071, "Hf24": 2.243}, "bond_angles_degrees": [139], "iao_charge": -0.5, "F 1s binding energy from the valence edge of amorphous HfO₂, eV": {"HSE06": 682.05, "r²SCAN": 682.86, "PBEsol": 683.09}}, {"atom": "Hf24", "which": "bonded to the added F", "place": "0.6 Å into the amorphous HfO₂ from interface 1", "bonds_angstrom": {"O72": 1.95, "O162": 2.022, "O80": 2.064, "O191": 2.087, "F226": 2.107, "F227": 2.243}, "iao_charge": 1.7, "Hf 4f shift, eV": {"HSE06": 0.63, "r²SCAN": 0.61, "PBEsol": 0.58}, "parts_of_PBEsol's_shift_eV": {"initial_state": 0.3, "final_state": 0.28}, "change_eV": {"HSE06": 0.65, "r²SCAN": 0.62, "PBEsol": 0.59}, "parts_of_PBEsol's_change_eV": {"initial_state": 0.51, "final_state": 0.08}}, {"atom": "O209", "which": "4.7 Å from the defect's centre", "place": "0.2 Å into the amorphous SiO₂ from interface 1", "bonds_angstrom": {"Si148": 1.63, "Hf40": 2.151, "Hf19": 2.174}, "bond_angles_degrees": [109, 113, 123], "iao_charge": -0.85, "O 1s shift, eV": {"HSE06": 1.07, "r²SCAN": 1.06, "PBEsol": 0.99}, "parts_of_PBEsol's_shift_eV": {"initial_state": 0.3, "final_state": 0.69}, "change_eV": {"HSE06": 0.85, "r²SCAN": 0.8, "PBEsol": 0.81}, "parts_of_PBEsol's_change_eV": {"initial_state": 0.91, "final_state": -0.1}}], "near_atoms_angstrom": {"F226": [0.57, -0.01, -0.74], "F227": [-0.72, 0.11, 1.12], "Hf24": [0.03, -1.8, 0.22], "Hf40": [-1.64, 1.86, 0.51], "O114": [-2.36, -0.28, -1.12], "O50": [-0.62, 2.56, -1.09], "O72": [1.52, -1.96, 1.46], "O80": [-0.36, -2.26, -1.76], "Hf20": [1.57, 0.12, -2.49], "O162": [-1.75, -2.18, 1.11], "O195": [2.44, -1.54, -1.66], "O46": [-0.54, 2.66, 1.97], "O109": [-0.3, 0.0, -3.49], "O91": [3.22, 0.77, -1.29], "O207": [-3.19, 0.73, 1.55], "O49": [1.0, 1.01, 3.34], "Hf36": [-3.51, -1.02, 0.39], "O69": [1.86, 2.07, -2.99], "Si125": [0.42, 2.53, 3.24], "Si154": [-2.31, -2.34, 2.64], "O197": [-1.14, -1.9, 3.63], "O209": [-3.02, 3.41, 1.08]}, "PBEsol's initial-state changes of the near atoms' lines, with no hole, eV": {"Hf24 4f": 0.51, "Hf40 4f": -0.17, "O114 1s": -0.26, "O50 1s": -0.31, "O72 1s": 0.24, "O80 1s": 0.02, "Hf20 4f": -0.53, "O162 1s": 0.21, "O195 1s": -0.32, "O46 1s": -0.11, "O109 1s": -0.03, "O91 1s": -0.47, "O207 1s": -0.15, "O49 1s": 0.05, "Hf36 4f": 0.11, "O69 1s": -0.2, "Si125 2p": -0.13, "Si154 2p": 0.51, "O197 1s": 0.3}}], "agreement_of_the_functionals_on_the_changes": {"margin": 0.1, "all methods": {"on_each_atom's_sign": {"agree": 2, "disagree": 0}, "on_each_pair's_order": {"agree": 1, "disagree": 0}}, "r²SCAN against HSE06": {"on_each_atom's_sign": {"agree": 2, "disagree": 0}, "on_each_pair's_order": {"agree": 1, "disagree": 0}, "mean_difference": -0.04, "mean_absolute_difference_as_percent_of_the_mean_size": 5.3, "mean_absolute_difference_in_changes_between_atoms_as_percent_of_their_mean_size": 10.0}, "PBEsol against HSE06": {"on_each_atom's_sign": {"agree": 2, "disagree": 0}, "on_each_pair's_order": {"agree": 1, "disagree": 0}, "mean_difference": -0.05, "mean_absolute_difference_as_percent_of_the_mean_size": 6.7, "mean_absolute_difference_in_changes_between_atoms_as_percent_of_their_mean_size": 10.0}}, "median minutes for one hole on 32 CPUs, with each functional starting from the last one's orbitals": {"PBEsol": 5.3, "r²SCAN": 5.4, "HSE06": 35.6}, "run_times": ["single points of the ground state in VASP, in PBEsol, then r²SCAN, then HSE06, 2 runs (225 to 226 atoms): 2,423 to 3,960 s each on 32 vCPUs (AMD EPYC).", "single points with a core hole in VASP, in PBEsol, then r²SCAN, then HSE06, 14 runs (225 to 226 atoms): 1,733 to 5,924 s each on 32 vCPUs (AMD EPYC, Intel Xeon)."]}